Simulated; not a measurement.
{"formula": "Ge4TeSe3", "space_group": "Pmn2_1", "property": "Pockels effect", "method": {"name": "r²SCAN perturbation theory for χ⁽²⁾, the Raman tensors and the Born charges, and r²SCAN+rVV10 finite displacements for the vibrations at Γ, in a clamped cell at 0 K and at low optical frequency", "program": "The DFT code, with our own scripts for combining those by Veithen, Gonze and Ghosez's formula", "known_error": "In our tests of χ⁽²⁾, from which the electrons' part follows, on CdTe, ZnGeP₂, GaAs and ZnO, whose gaps in r²SCAN are under 1.5 eV, the largest entries were 1.2, 1.2, 1.35 and 3.2 times those measured with infrared light (ZnO's by Zu et al., arXiv:2304.14532), and a smaller entry was far rougher."}, "notes": ["The electrons' response keeps r²SCAN's own gap, which is about 0.8 eV on its k-mesh, though a mesh can miss the band edges. The electrons' part of r doesn't rest on the vibrations, and is given for its own best directions.", "The values leave out spin–orbit coupling.", "The remaining notes are on the crystal's structure and ground state.", "Without spin–orbit coupling, a narrow gap in r²SCAN+rVV10 of a compound of Sb, Te, Hg or Tl can be too wide as well as too narrow."], "structure": {"cell": {"a": 11.43, "b": 5.817, "c": 5.823}, "sites": [["Ge", "2a", 0, 0.2087, 0], ["Ge", "2a", 0, 0.7597, 0.4687], ["Ge", "4b", 0.2452, 0.712, 0.9689], ["Te", "2a", 0, 0.2449, 0.5223], ["Se", "2a", 0, 0.7632, 0.0276], ["Se", "4b", 0.2495, 0.2698, 0.0242]], "relaxed_in": "r²SCAN+rVV10", "starting_structure": "a calculated one from the Alexandria database"}, "values": {"largest_r_pm_per_V": null, "largest_n3r_pm_per_V": null, "largest_n3r_over_the_permittivity_along_the_field_pm_per_V": null, "largest_electrons_part_pm_per_V": 8.11, "refractive_indices_for_light_polarised": {"along a": 6.159, "along b": 5.156, "along c": 5.032}}, "ground_state": {"method": "r²SCAN+rVV10", "program": "dft", "energy_above_hull_meV_per_atom": 69, "magnetic_order": "none"}, "notes_on_the_results": {"notes": ["No r is given. A vibration at Γ is imaginary, at 59i cm⁻¹, so in r²SCAN+rVV10 the crystal would distort, unless zero-point motion or heat holds it. The ions' response is given only at a minimum. That vibration's kinetic energy is 71% Ge and 28% Se. Moving the atoms along the vibration at 59i cm⁻¹ would lower the space group to Pc."]}, "run_times": {"this_property": ["r²SCAN DFPT Raman tensors and χ⁽²⁾ with their ground state (16 atoms, 32 k-points, 990-point k-mesh for the density and further k-points of its own for the field's response): 46 min on 32 vCPUs (AMD EPYC).", "r²SCAN+rVV10 finite-difference Γ-point phonons with their ground state (16 atoms, 100 k-points): 5.5 min on 16 vCPUs (AMD EPYC).", "r²SCAN DFPT permittivity and Born charges with their ground state (16 atoms, 100 k-points, 800-point k-mesh for the density and further k-points of its own for the field's response): 52 s on one H100 GPU.", "Together these used 26 vCPU-hours and 52 s of an H100."]}}